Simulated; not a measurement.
{"formula": "LiCu2O3", "space_group": "Pmmn", "property": "orbital make-up of the electronic states", "method": {"name": "r²SCAN, with Löwdin's projections of the states", "program": "our DFT code", "known_error": "In our tests on 61 crystals, our DFT code and VASP agreed within 0.05 eV on a centre and 1 point on a share nine times in ten, but another choice of orbitals often changes a share by 10 to 60% of itself, and typically moves a centre by 0.1 eV, or by 0.3 for an early metal's d and 0.7 for a metal's p."}, "notes": ["Our DFT code projects the states on free atoms' orbitals, made orthogonal by Löwdin's method, and our own script averages over energy, so counts and shares are approximate.", "A shell's centre is the mean energy of the middle 80% of its filled states, over all its element's atoms, and its marks are the means around their 10% and 90% points. Its count includes its share of the bonds, so a formally empty shell has one too.", "What a shell has below the lowest energy that is counted, as in the 2s bands of N, O and F, is left out, so its count can be short.", "Energies are from the Fermi level, and states are counted down to −12 eV. A shell may have gaps between its marks, so its centre is a mean and needn't be a level. Weight in a distant band can pull a mark far out, and the centre too.", "Densities of states are of both spins, and are converged to about 5%, except beside narrow peaks and in dips. Those at the Fermi level are averaged over about 0.1 eV, so beside a steep edge they take in its tail.", "The rest of the states lies in shells that aren't named, such as most elements' outer s, or in no orbital, as between the atoms. Most metals' empty p shells aren't projected on, so their neighbours' counts and shares take in part of that weight."], "caution": "The crystal's structure or ground state is in some doubt; see the notes after the results.", "structure": {"origin_choice": 2, "cell": {"a": 3.75, "b": 9.292, "c": 3.322}, "sites": [["Li", "2a", 0.25, 0.25, 0.1976], ["Cu", "4e", 0.25, 0.5899, 0.3057], ["O", "2b", 0.25, 0.75, -0.0175], ["O", "4e", 0.25, 0.0807, 0.6117]], "relaxed_in": "r²SCAN", "starting_structure": "a calculated one, made by putting other elements into a structure from the Materials Project or the Crystallography Open Database and relaxing it with the learned potential PET-OMat"}, "values": {"filled_shells": {"Cu 3d": {"electrons_per_atom": 9.1, "centre_eV": -3.01, "lower_mark_eV": -5.7, "upper_mark_eV": -1.3}, "O 2p": {"electrons_per_atom": 5.1, "centre_eV": -3.95, "lower_mark_eV": -6.5, "upper_mark_eV": -1.3}}, "states_at_the_fermi_level_per_eV_per_atom": 0.29, "mean_states_per_eV_per_atom_in_ranges_from_the_fermi_level": {"−1.5 to 0 eV": 0.5, "−0.3 to 0 eV": 0.24, "0 to 0.3 eV": 0.29, "0 to 1.5 eV": 0.33}, "shares_at_the_fermi_level_percent": {"Cu 3d": 49, "O 2p": 44, "the rest": 7}, "states_at_the_fermi_level_per_eV_per_atom_of_its_element": {"Cu 3d": 0.42, "O 2p": 0.25}}, "ground_state": {"method": "r²SCAN", "program": "our DFT code", "energy_above_hull_meV_per_atom": 28, "magnetic_order": "none"}, "notes_on_the_results": {"notes": ["Within 1.5 eV of the Fermi level the density of states, per eV and atom and averaged over about 0.1 eV, is highest (1.09) at −1.10 eV. Within 1.5 eV of the Fermi level it is lowest (0.13) at the upper end of that range.", "The remaining notes are on the crystal's structure and ground state.", "By the formula's charges, there are holes on its Cu or its anions, which r²SCAN may spread too far. So the real crystal may have moments or a gap, as most other salts with such holes do in our calculations."]}, "run_times": {"this_property": ["Our DFT code, r²SCAN single point with density of states (12 atoms, 440 k-points, 2,520-point k-mesh for the density of states): 11 s on 16 vCPUs (AMD EPYC)."]}}